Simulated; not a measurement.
{"what": "The passage of one Fe atom through monolayer 1H-MoSe₂ with a vacancy of one Mo and three of its Se neighbours (cut from the upper face).", "series": ["Metals through monolayer 1H-MoSe₂ with a vacancy of one Mo and three of its Se neighbours (cut from the upper face) (the metal changes)", "Fe through openings in monolayer 1H-MoSe₂ (the opening changes)"], "method": "Plane-wave PAW DFT in our DFT code, with a smooth cutoff about 510 eV, Gaussian smearing of 0.01 eV, a dipole correction and a search for lower electronic states at each minimum and top. Structures, and every value that names no other method, are from r²SCAN+rVV10 on Γ alone, at its own lattice constant. The values of HSE06+rVV10, rev-vdW-DF2, RPBE are single points at those structures, and not their own minima or saddles. HSE06's rVV10 has our DFT code's own fitted damping. RPBE has no dispersion. Each value under energies includes the change that r²SCAN+rVV10 gave on a Γ-centred 3×3 k-mesh. The periodic cell is neutral, with one guest, and the sheet free-standing, with no substrate, metal film or field. Energies are static, with no zero-point or thermal terms, and with collinear spin and no spin–orbit coupling.", "search": "The learned potential PET-MAD-S 1.6 proposed the structures: it dropped the atom on up to ten spots of each face (or of one, where they're alike) and put it at 16 random places in the sheet, all within 2.5 Å of the defect's middle, and relaxed 1 way through, of which 1 had its minima relaxed in DFT. The minima and tops given here were then relaxed in r²SCAN+rVV10, with every atom free and the cell fixed, the tops by a climbing elastic band. The atom was also dropped into the widest channel in r²SCAN+rVV10 itself. The path is the lowest over all those hops, which may be joined through copies by symmetry. Hops that looked far lower than the highest weren't climbed. No path was tried on which the atom stays behind in place of one of the sheet's, so a lower route may exist.", "lab_check": "The barriers are unchecked, as we found no measured one for a metal's passage through a known opening. Against related measurements, mostly on supported sheets or bulk crystals, r²SCAN+rVV10 missed two of our marks. Taking a top under the free atom's energy plus 0.3 eV as passable, it gave 4 of 5 reported outcomes (3 of them inferred with DFT's help), but not the only one that was blocked, Au at bilayer silica. For K on graphene it gave a binding 46% (0.46 eV) stronger, and a height just over 7% lower, than those on graphite, against marks of 25% and 7%. It met our marks on 6 bond lengths in graphene's holes (1.2% off on average; 4 are EXAFS fits of N-doped carbon powders) and on adatoms' sites and magnetism (5 of 6 right, but not Co's site).", "known_errors": "The search can miss a lower path or minimum. A second one, with other random starts and twice the effort, moved 5 of 58 random cases' barriers by over 0.1 eV: one down by 0.4 eV (53%), and four up by 8 to 14%. Another learned potential led DFT to a barrier over 0.1 eV lower in 2 of 27 (by 4 to 5%), and to such a deeper minimum in 1 of 28 (by 7% of its binding). Cells about twice as large moved 10 barriers by 0.05 eV on average (1.5% of their mean, but 45% of the smallest), and their binding energies by up to 7%, though the cases that depend most on the k-mesh weren't among them. In 4 cases VASP, on the same structures, differed by up to 0.02 eV in the barrier (at most 8%) and up to 0.13 eV in the binding energy (29% of that one).", "definitions": "A minimum counts if the guest has pulled none of the sheet's atoms from its place and lies within 3.3 Å of the defect's axis, or else only where no other was found. A landing is the lowest such one that an atom dropped from that side relaxed into, which can lie within the sheet, or at which the proposed paths stopped at over 2.2 Å from the middle on that side, if the way from there has the same top. A barrier is the path's top over that landing, so it leaves out the energy to get away again afterwards. The binding energy is the free atom's and the empty sheet's, less that of the deepest minimum that counts, which needn't lie on the path. A height is over the sheet's middle plane, as that lies about the atom. The solid metal is bcc Fe.", "empty_sheet": {"cell": "Mo26Se51", "unstrained_lattice_constant_A": 3.304, "faces_are_alike": false, "widest_straight_channel_radius_to_the_nuclei_A": 1.8, "cell_moment_muB": {"r²SCAN+rVV10": 0.0, "HSE06+rVV10": 0.0, "rev-vdW-DF2": 0.0, "RPBE": 0.0}, "highest_filled_and_lowest_empty_level_from_the_upper_vacuum_eV": {"r²SCAN+rVV10": [-5.38, -4.5], "HSE06+rVV10": [-5.7, -4.41]}, "about": "This is the lowest form that was found from starts near the plain cut. One whose atoms have hopped to other sites could be lower.", "largest_move_as_the_opening_relaxed_A": 2.61, "rebuilt": "Its lowest form that was found, which is used here, has moved one Se from a height of -1.7 to 0.9 Å."}, "free_atom_moment_muB": {"r²SCAN+rVV10": 4.0, "HSE06+rVV10": 4.0, "rev-vdW-DF2": 4.0, "RPBE": 4.0}, "outcome": "In r²SCAN+rVV10 the opening holds the atom 3.5 eV more tightly than the perfect sheet does, so getting away costs more than passing.", "energies": {"barrier_from_above_eV": {"r²SCAN+rVV10": 0.22, "HSE06+rVV10": 0.12, "rev-vdW-DF2": 0.31, "RPBE": 0.23}, "barrier_from_below_eV": {"r²SCAN+rVV10": 0.14, "HSE06+rVV10": 0.04, "rev-vdW-DF2": 0.14, "RPBE": 0.22}, "binding_energy_eV": {"r²SCAN+rVV10": 5.13, "HSE06+rVV10": 4.24, "rev-vdW-DF2": 5.26, "RPBE": 4.58}, "top_over_the_free_atom_eV": {"r²SCAN+rVV10": -4.9, "HSE06+rVV10": -4.12, "rev-vdW-DF2": -4.95, "RPBE": -4.34}, "deepest_minimum_over_the_solid_metal_eV": {"r²SCAN+rVV10": -0.24}, "top_over_the_solid_metal_eV": {"r²SCAN+rVV10": -0.02}, "deepest_minimum_over_an_adatom_on_the_perfect_sheet_eV": {"r²SCAN+rVV10": -3.46, "HSE06+rVV10": -3.5, "rev-vdW-DF2": -3.4, "RPBE": -3.41}, "top_over_an_adatom_on_the_perfect_sheet_eV": {"r²SCAN+rVV10": -3.23, "HSE06+rVV10": -3.39, "rev-vdW-DF2": -3.1, "RPBE": -3.17}}, "agreement": {"barrier_from_above": "The 4 functionals span 0.19 eV (86% of r²SCAN+rVV10's value), and agree on the sign.", "binding_energy": "The 4 functionals span 1.02 eV (20% of r²SCAN+rVV10's value), and agree on the sign.", "top_over_the_free_atom": "The 4 functionals span 0.83 eV (17% of r²SCAN+rVV10's value), and agree on the sign."}, "landing_from_above": {"height_A": 0.21, "nearest_neighbours_A": {"Se": [2.39, 2.4, 2.5, 2.59], "Mo": [2.59, 2.59]}, "guest_hirshfeld_moment_muB": 2.71, "guest_bader_charge_e": 0.59, "largest_move_of_a_sheet_atom_A": 0.38, "cell_moment_muB": {"r²SCAN+rVV10": 2.0, "HSE06+rVV10": 2.0, "rev-vdW-DF2": 2.0, "RPBE": 2.0}, "highest_filled_and_lowest_empty_level_from_the_upper_vacuum_eV": {"r²SCAN+rVV10": [-5.2, -4.65], "HSE06+rVV10": [-5.34, -4.52]}}, "landing_from_below": {"height_A": -0.16, "nearest_neighbours_A": {"Se": [2.34, 2.35, 2.36], "Mo": [3.02, 3.03]}, "guest_hirshfeld_moment_muB": 2.88, "guest_bader_charge_e": 0.61, "largest_move_of_a_sheet_atom_A": 0.56, "cell_moment_muB": {"r²SCAN+rVV10": 2.0, "HSE06+rVV10": 2.0, "rev-vdW-DF2": 2.0, "RPBE": 2.0}, "highest_filled_and_lowest_empty_level_from_the_upper_vacuum_eV": {"r²SCAN+rVV10": [-5.43, -5.1], "HSE06+rVV10": [-5.71, -4.94]}}, "top_of_the_path": {"height_A": 0.05, "nearest_neighbours_A": {"Se": [2.35, 2.39, 2.4], "Mo": [2.68, 2.92, 3.04]}, "guest_hirshfeld_moment_muB": 2.87, "guest_bader_charge_e": 0.58, "largest_move_of_a_sheet_atom_A": 0.58, "cell_moment_muB": {"r²SCAN+rVV10": 2.0, "HSE06+rVV10": 2.0, "rev-vdW-DF2": 2.0, "RPBE": 2.0}, "highest_filled_and_lowest_empty_level_from_the_upper_vacuum_eV": {"r²SCAN+rVV10": [-5.32, -4.97], "HSE06+rVV10": [-5.6, -4.87]}, "energy_of_bending_the_sheet_alone_eV": 0.7}, "path": {"about": "From above to below, in r²SCAN+rVV10, without the finer mesh. Energies count from the landing from above, and the images' include the smearing's entropy.", "steps": [{"minimum_eV": 0.0, "height_A": 0.21, "nearest_neighbours_A": {"Se": [2.39, 2.4, 2.5, 2.59], "Mo": [2.59, 2.59]}}, {"hop": "climbed", "top_eV": 0.24, "images_height_A": [0.21, 0.18, 0.05, -0.13, -0.16], "images_eV": [0.0, 0.1, 0.24, 0.14, 0.12], "images_cell_moment_muB": [2.0, 2.0, 2.0, 2.0, 2.0]}, {"minimum_eV": 0.12, "height_A": -0.16, "nearest_neighbours_A": {"Se": [2.34, 2.35, 2.36], "Mo": [3.02, 3.03]}}], "crosses_this_far_from_the_axis_A": 0.6}, "structures": {"about": "Cartesian positions in Å, from r²SCAN+rVV10, of the guest and of 24 of the sheet's atoms about its way.", "cell": [[14.866, 8.583, 0.0], [-14.866, 8.583, 0.0], [0.0, 0.0, 17.0]], "empty": ["Mo 3.38 0.04 -0.09", "Se 4.93 -0.96 1.61", "Se 4.98 -0.91 -1.74", "Se -3.30 1.85 1.64", "Se -3.29 1.95 -1.73", "Se 1.49 -0.78 -1.33", "Mo -1.69 2.83 -0.02", "Se 0.00 1.38 0.90", "Se -1.67 4.69 1.64", "Mo 1.69 2.83 -0.02", "Se 3.30 1.85 1.64", "Se 3.29 1.95 -1.73", "Mo -1.67 -2.89 -0.21", "Se 0.00 -3.60 1.54", "Se 0.00 -3.84 -1.81", "Mo 1.67 -2.88 -0.21", "Se 3.24 -3.75 1.56", "Se 3.32 -3.85 -1.78", "Se -3.24 -3.75 1.56", "Se -3.32 -3.85 -1.78", "Se -4.93 -0.96 1.61", "Se -4.98 -0.91 -1.74", "Mo -3.38 0.04 -0.09", "Se -1.49 -0.77 -1.32"], "landing_from_above": ["Fe 0.00 -1.03 0.13", "Mo 3.32 -0.01 -0.11", "Se 4.89 -0.99 1.59", "Se 4.97 -0.92 -1.74", "Se -3.29 1.80 1.64", "Se -3.26 1.94 -1.70", "Se 1.58 -0.84 -1.66", "Mo -1.67 2.80 0.02", "Se 0.00 1.31 1.03", "Se -1.67 4.66 1.68", "Mo 1.67 2.80 0.02", "Se 3.29 1.80 1.64", "Se 3.26 1.94 -1.70", "Mo -1.80 -2.85 -0.25", "Se 0.00 -3.22 1.51", "Se 0.00 -3.81 -1.80", "Mo 1.80 -2.85 -0.25", "Se 3.28 -3.73 1.55", "Se 3.39 -3.87 -1.85", "Se -3.28 -3.73 1.55", "Se -3.39 -3.87 -1.85", "Se -4.89 -0.99 1.59", "Se -4.97 -0.92 -1.74", "Mo -3.32 -0.01 -0.11", "Se -1.58 -0.84 -1.66"], "landing_from_below": ["Fe -0.02 -0.22 -0.18", "Mo 3.26 -0.02 -0.15", "Se 4.86 -0.95 1.58", "Se 4.96 -0.92 -1.74", "Se -3.27 1.80 1.61", "Se -3.24 1.93 -1.71", "Se 1.59 -0.83 -1.78", "Mo -1.62 2.78 0.00", "Se 0.00 1.49 1.45", "Se -1.66 4.65 1.67", "Mo 1.62 2.78 0.00", "Se 3.27 1.81 1.61", "Se 3.25 1.94 -1.71", "Mo -1.62 -2.77 -0.20", "Se 0.00 -3.54 1.55", "Se 0.00 -3.82 -1.80", "Mo 1.62 -2.77 -0.20", "Se 3.21 -3.70 1.55", "Se 3.28 -3.82 -1.76", "Se -3.21 -3.70 1.54", "Se -3.28 -3.82 -1.76", "Se -4.86 -0.95 1.58", "Se -4.96 -0.92 -1.75", "Mo -3.26 -0.02 -0.15", "Se -1.60 -0.84 -1.79"], "top_of_the_path": ["Fe -0.29 -0.58 0.02", "Mo 3.30 0.04 -0.09", "Se 4.89 -0.96 1.61", "Se 4.94 -0.90 -1.72", "Se -3.26 1.76 1.61", "Se -3.22 1.93 -1.71", "Se 1.48 -0.73 -1.59", "Mo -1.63 2.82 0.03", "Se 0.03 1.45 1.27", "Se -1.65 4.68 1.69", "Mo 1.69 2.82 0.03", "Se 3.32 1.84 1.65", "Se 3.28 1.96 -1.69", "Mo -1.69 -2.86 -0.25", "Se -0.03 -3.50 1.54", "Se -0.01 -3.84 -1.82", "Mo 1.62 -2.79 -0.21", "Se 3.20 -3.69 1.55", "Se 3.29 -3.80 -1.77", "Se -3.24 -3.73 1.52", "Se -3.35 -3.88 -1.82", "Se -4.86 -0.98 1.56", "Se -4.99 -0.93 -1.77", "Mo -3.28 -0.07 -0.17", "Se -1.69 -0.94 -1.84"]}, "run_times": ["relaxation with r²SCAN+rVV10 in our DFT code (3 atoms): 7 s on 8 vCPUs (AMD EPYC).", "starting structures, relaxed by the learned potential PET-MAD-S 1.6 (77 atoms): 65 s on 4 vCPUs (AMD EPYC).", "r²SCAN+rVV10 relaxations in our DFT code, with searches for lower electronic states, 35 runs (77 to 78 atoms): 201 to 8,836 s each on 16 vCPUs (AMD EPYC, Intel Xeon).", "a search for resting places and paths, by the learned potential PET-MAD-S 1.6 (78 atoms): 293 s on 8 vCPUs (AMD EPYC).", "r²SCAN+rVV10 climbing elastic band in our DFT code, with a search for lower electronic states at its top, 2 runs (78 atoms): 1,979 to 5,076 s each on 16 vCPUs (AMD EPYC, Intel Xeon).", "single points in our DFT code, with searches for lower electronic states, by r²SCAN+rVV10, rev-vdW-DF2, RPBE, 5 runs (1 to 78 atoms): 396 to 4,703 s each on 16 vCPUs (AMD EPYC, Intel Xeon).", "HSE06+rVV10 single point in our DFT code, started from r²SCAN+rVV10's, with searches for lower electronic states, 3 runs (78 atoms): 137 to 177 s each on one H100.", "single points in our DFT code, with searches for lower electronic states, by r²SCAN+rVV10 (77 atoms): 622 s on 16 vCPUs (AMD EPYC).", "HSE06+rVV10 single point in our DFT code, started from r²SCAN+rVV10's, with searches for lower electronic states (1 atoms): 28 s on one H200.", "HSE06+rVV10 single point in our DFT code, started from r²SCAN+rVV10's, with searches for lower electronic states (77 atoms): 6,374 s on 16 vCPUs (AMD EPYC).", "r²SCAN+rVV10 relaxation of the solid metal in our DFT code (1 atoms): 9 s on 8 vCPUs (AMD EPYC)."]}